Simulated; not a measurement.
{"formula": "CuAuGa4", "space_group": "P4/mmm", "property": "Raman spectrum", "method": {"name": "harmonic modes at Γ, from force constants by perturbation theory in r²SCAN", "program": "The DFT code, with our own scripts for the modes and their symmetries", "known_error": "In our tests on 8 metals, half of 23 measured Raman lines were met within 2.1%, but three were 13 to 15% off."}, "notes": ["The lines' areas aren't calculated.", "The k-points can move a metal's low modes far: in our tests a denser mesh raised one by half in one metal, and made a large imaginary one real in another.", "The values leave out spin–orbit coupling."], "caution": "Some of these results are doubtful; see the notes after them.", "values": {"lines_allowed_by_symmetry": 4, "strongest_line_cm-1": null, "strongest_line_percent_of_area": null, "strongest_line_efficiency_1e-9_per_cm_per_sr": null, "total_efficiency_1e-9_per_cm_per_sr": null, "lines": [{"frequency_cm-1": 109, "symmetry": "Eg", "kinetic_energy_and_motion": "Ga 100%"}, {"frequency_cm-1": 150, "symmetry": "Eg", "kinetic_energy_and_motion": "Ga 100%"}, {"frequency_cm-1": 153, "symmetry": "B1g", "kinetic_energy_and_motion": "Ga 100%"}, {"frequency_cm-1": 182, "symmetry": "A1g", "kinetic_energy_and_motion": "Ga 100%"}], "optical_modes_by_where_symmetry_allows_them": {"Raman": "A1g + B1g + 2Eg", "infrared": "2A2u + 3Eu", "neither Raman nor infrared": "B2u"}}, "structure": {"cell": {"a": 4.139, "c": 6.059}, "sites": [["Cu", "1a", 0, 0, 0], ["Au", "1d", 0.5, 0.5, 0.5], ["Ga", "4i", 0, 0.5, 0.2288]], "relaxed_in": "r²SCAN", "starting_structure": "a calculated one from the Alexandria database"}, "ground_state": {"method": "r²SCAN", "program": "dft", "energy_above_hull_meV_per_atom": 2, "magnetic_order": "none"}, "notes_on_the_results": {"notes": ["In r²SCAN the crystal has no gap, so any laser would be in resonance.", "A separate calculation of its harmonic spectrum, by frozen waves, found no imaginary mode at its own wavevectors."]}, "run_times": {"this_property": ["r²SCAN DFPT Γ-point phonons with their ground state (6 atoms, 810 k-points): 6.5 min on 16 vCPUs (Intel Xeon)."]}}